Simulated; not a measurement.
{"formula": "Ac2Au4ZnSi3", "space_group": "P-4m2", "property": "optical response and colour of a metal", "method": {"name": "r²SCAN", "program": "dft", "known_error": "In our tests on 21 metals, its reflectance near 633 nm missed the measured one by 4 percentage points in the median, but by 19 to 28 in copper, TiN and AuAl₂, and in an earlier test by 38 in VN."}, "notes": ["The spectrum is that of independent particles, without local fields or spin–orbit coupling. The free electrons' damping isn't calculated, but taken as 0.1 eV. The transitions between bands are smeared by 0.1 eV, and their lifetimes, which would smooth peaks and dips, are left out.", "A reflectance is a flat surface's at normal incidence, and the colour is that of its mirror reflection in daylight. They and ε are means over polarisations. The film is free-standing and has that mean ε, and the sunlight is AM1.5G. The sphere is far smaller than the wavelength, and a value for a range is a mean over photon energy. The dip is the lowest clear local minimum from 390 to 750 nm, and its place is only rough.", "r²SCAN puts the filled d bands of Au too high, so any transitions from them begin too low, in a true metal by some tenths of an eV.", "The lowest plasmon is taken as the first energy at which ε₁ rises through zero with an ε₂ under 2, or under 5 if that zero is sharp. The strongest peak of energy loss can lie far higher. Over 8 eV ε₁ often grazes zero, so the plasmon can be many eV wide, and another zero could have counted. Its energy hasn't been tested against measurement."], "values": {"unscreened_plasma_energy_of_free_electrons_eV": 4.58, "least_unscreened_plasma_energy_over_polarisations_eV": 3.76, "polarisation_of_plasmon_and_onset": "across c", "lowest_plasmon_eV": 13.4, "interband_onset_eV": null, "reflectance_percent": {"450 nm": 50, "550 nm": 48, "633 nm": 46, "650 nm": 46}, "permittivity_at_633_nm": {"ε1": 3.1, "ε2": 16}, "dip_in_reflectance": {"wavelength_nm": 650, "reflectance_percent": 46}, "interband_ε2": {"0.5 eV": 81, "0.75 eV": 32, "1 eV": 22, "1.25 eV": 17, "1.5 eV": 14, "2 eV": 16, "3 eV": 12, "5 eV": 7.3}, "colour_CIELAB": {"L*": 75, "a*": 0, "b*": -2, "C*": 2}, "sunlight_absorbed_by_an_opaque_piece_percent": 43, "daylight_through_a_10_nm_film_percent": 28, "width_of_hyperbolic_range_eV": 0.0, "absorption_of_a_small_sphere_in_water_um2_per_um3": {"400 to 700 nm": 17, "700 to 1350 nm": 7.9}, "mean_interband_ε2_from_800_to_2500_nm": 28}, "structure": {"cell": {"a": 4.466, "c": 10.424}, "sites": [["Ac", "2g", 0, 0.5, 0.2481], ["Au", "1a", 0, 0, 0], ["Au", "1b", 0.5, 0.5, 0], ["Au", "2g", 0, 0.5, 0.6274], ["Zn", "1c", 0.5, 0.5, 0.5], ["Si", "1d", 0, 0, 0.5], ["Si", "2g", 0, 0.5, 0.8694]], "relaxed_in": "r²SCAN", "starting_structure": "a calculated one from the Alexandria database"}, "ground_state": {"method": "r²SCAN", "program": "dft", "energy_above_hull_meV_per_atom": 0, "magnetic_order": "none"}, "notes_on_the_results": {"notes": ["The free electrons' plasma energy is 4.58 eV (4.9 across c and 3.8 along c). The plasmon is given for light polarised across c, where the crystal conducts best. That polarisation's ε₁ first rises through zero at 1.54 eV, but with an ε₂ of 15 that is too damped to count as a plasmon. The lowest zero that is sharp, or has little loss, is the plasmon at 13.40 eV.", "For light polarised across c, the ε₂ of the transitions between bands is already over 1 at 0.3 eV, the lowest energy that is looked at, so no onset is given. A clear window, in which it stays under 1 just above the plasmon, is looked for only where the plasmon lies under 5 eV.", "At 633 nm, depending on the polarisation, it reflects 49% across c and 41% along c, a contrast of 8 points.", "The absorption of a small sphere of it in water has no strong, clear peak between 0.5 and 5 eV, but rises to 64 μm² per μm³ by 5 eV. The sphere's plasmon needs ε₁ near −3.5 and a small ε₂.", "From 2.52 eV to 3.77 eV, ε₁ is negative for one polarisation and positive for another, and that is the widest of several such stretches. But to count as hyperbolic it has to be larger in size than ε₂ in both, and no such range is 0.05 eV wide. Within that stretch it comes nearest at 2.72 eV, where ε is −4.1 + 16i across c and 3.0 + 12i along c."]}, "run_times": {"this_property": ["r²SCAN single point with independent-particle optics (10 atoms, 294 k-points, 84 empty bands, k·p interpolation between the k-points): 63 min on 4 vCPUs (Intel Xeon)."]}}